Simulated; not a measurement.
{"formula": "ScIn8", "space_group": "I4/mmm", "property": "relaxed structure and formation energy", "method": {"name": "r²SCAN", "program": "dft", "known_error": "On alloys and other crystals with few anions or none in our tests, it missed measured formation enthalpies by 0.05 eV per atom and volumes by 1.5% on average. Its competing phases and elements may have used any of our builds. Put on one zero, their energies agreed within 0.13 meV per atom in nine of ten, but about one magnetic run in fifty ended in another state."}, "notes": ["A learned potential took the relaxation's first steps, and DFT finished it. No distortion of lower symmetry was looked for, except any that an order of spins or orbitals brings, so the crystal may be unstable against one.", "The hull is built from a list of measured and predicted phases of these elements, in the same method. Most of those were relaxed by a learned potential and then loosely by DFT, which in a few left the potential's cell as it was.", "In our tests the cohesive energies of 22 transition metals missed by 0.4 eV per atom on average, and a compound carries its elements' errors in proportion.", "The states at the Fermi level are averaged over about 0.1 eV.", "A label such as In1 counts that element's sites, in the structure's order.", "The formation energy is relative to hcp Sc (ferromagnetic in r²SCAN, unlike the real metal; the moments lower that metal by about 40 meV per Sc atom) and tetragonal In.", "Our list of phases has no other structure of this formula, so none was compared."], "caution": "Some of these results are doubtful; see the notes after them.", "structure": {"cell": {"a": 9.944, "c": 4.512}, "sites": [["Sc", "2a", 0, 0, 0], ["In", "8h", 0.336, 0.336, 0], ["In", "8i", 0.3301, 0, 0]], "relaxed_in": "r²SCAN", "before_relaxation": {"source": "a calculated one from the Alexandria database", "space_group": "I4/mmm", "cell": {"a": 10.11, "c": 4.509}, "sites": [["Sc", "2a", 0, 0, 0], ["In", "8h", 0.3359, 0.3359, 0], ["In", "8i", 0.3304, 0, 0]]}}, "values": {"formation_energy_eV_per_atom": -0.092, "energy_above_hull_meV_per_atom": 90, "cohesive_energy_eV_per_atom": 2.67, "band_gap_eV": 0.0, "states_at_fermi_level_per_eV_per_atom": 0.53, "unenhanced_sommerfeld_coefficient_mJ_per_K2_per_mol_of_atoms": 1.26, "density_g_per_cm3": 7.17, "volume_Å3_per_atom": 24.79, "magnetic_order": "none", "dimensions_of_bonding": 3, "is_polar": false, "nearest_neighbours_Å": {"Sc–In": 3.23, "In–In": 3.24}, "neighbours": {"Sc": "12 In (8 at 3.23 and 4 at 3.28 Å) [cuboctahedron]", "In1": "2 Sc at 3.23 Å and 10 In at 3.24 to 3.34 Å [cuboctahedron]", "In2": "11 In at 3.24 to 3.38 Å and 1 Sc at 3.28 Å [cuboctahedron]"}, "lowest_mixture_of_other_formulas": [{"formula": "Sc2In9", "space_group": "P-3m1", "share_of_atoms": 0.611, "formation_energy_eV_per_atom": -0.297, "structure_is_from": "our own calculations"}, {"formula": "In", "share_of_atoms": 0.389}], "energy_above_that_mixture_meV_per_atom": 90}, "notes_on_the_results": {"notes": ["In a separate calculation of its elastic constants at 0 K, a strain lowered the structure's energy, so it came out mechanically unstable. These values are for it undistorted.", "No lower state came from starting with parallel or opposed spins."]}, "run_times": {"relaxation_and_ground_state": ["The learned potential PET-MAD, first guess at the structure, which DFT may not use (9 atoms): 9 s on 4 vCPUs (AMD EPYC).", "r²SCAN single point, 7 runs: from 16 s (9 atoms, 192 k-points, light settings) to 41 s (18 atoms, 80 k-points, spin-polarised, light settings) on 4 vCPUs (Intel Xeon), summing to 2.9 min.", "r²SCAN single point, 2 runs (18 atoms, spin-polarised, light settings): 13 s (80 k-points) and 43 s (96 k-points) on 16 vCPUs (Intel Xeon).", "r²SCAN relaxation (9 atoms, 180 k-points, 6 steps): 49 s on 4 vCPUs (Intel Xeon).", "r²SCAN relaxation (9 atoms, 375 k-points, 4 steps): 6 s on 16 vCPUs (AMD EPYC).", "r²SCAN single point with band energies (9 atoms, 192 k-points, bands at 129 k-points): 11 s on 16 vCPUs (Intel Xeon).", "Together these used 35 vCPU-minutes."]}}